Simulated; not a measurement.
{"formula": "Cs3KNa2As2", "space_group": "P3m1", "property": "effective masses", "method": {"name": "r²SCAN+rVV10 without spin–orbit coupling or phonons, as the bare bands' conductivity masses, averaged over each edge's carriers at 300 K", "program": "The DFT code and BoltzTraP2 26.3.1", "known_error": "We have no test on bands as narrow as its holes', whose masses depend strongly on the functional, and whose real carriers often hop as small polarons, while in our tests the electrons' masses of 12 semiconductors were 8% off HSE06's."}, "notes": ["A carrier's mass is the harmonic mean over directions.", "The distance to the next band is the least at one k-point, among the states within 0.1 eV of the edge."], "caution": "The crystal's structure or ground state is in some doubt; see the notes after the results.", "values": {"electron_mass_mₑ": 0.19, "electron_masses_by_direction_mₑ": {"in the ab plane": 0.17, "along c": 0.25}, "electron_density_of_states_mass_mₑ": 0.19, "effective_density_of_conduction_states_at_300_K_per_cm3": 2e+18, "conduction_bottom_at": "Γ", "distance_to_the_next_conduction_band_eV": 1.65, "hole_mass_mₑ": 4.1, "hole_masses_by_direction_mₑ": {"in the ab plane": 4.0, "along c": 4.3}, "hole_density_of_states_mass_mₑ": 5.7, "effective_density_of_valence_states_at_300_K_per_cm3": 3.4e+20, "valence_top_at": "H", "distance_to_the_next_valence_band_eV": 0.0}, "structure": {"cell": {"a": 5.389, "c": 11.906}, "sites": [["Cs", "1a", 0, 0, 0], ["Cs", "1a", 0, 0, 0.3254], ["Cs", "1b", "1/3", "2/3", 0.5134], ["K", "1b", "1/3", "2/3", 0.8265], ["Na", "1c", "2/3", "1/3", 0.1601], ["Na", "1c", "2/3", "1/3", 0.6862], ["As", "1a", 0, 0, 0.6826], ["As", "1b", "1/3", "2/3", 0.1621]], "relaxed_in": "r²SCAN+rVV10", "starting_structure": "a calculated one from the Open Quantum Materials Database"}, "ground_state": {"method": "r²SCAN+rVV10", "program": "dft", "energy_above_hull_meV_per_atom": 12, "magnetic_order": "none"}, "notes_on_the_results": {"notes": ["The remaining notes are on the crystal's structure and ground state.", "At its size, the gap in r²SCAN+rVV10 is typically 20 to 40% too narrow, by our tests, and can be under half the real one."]}, "run_times": {"this_property": ["r²SCAN+rVV10 single point with band energies, 2 runs (8 atoms, 72 k-points): 17 s (bands at 31 k-points) and 23 s (bands at 53 k-points) on 4 vCPUs (Intel Xeon).", "r²SCAN+rVV10 single point with band energies, 4 runs (8 atoms, 72 k-points): from 12 s (bands at 65 k-points) to 40 s (bands at 320 k-points) on 16 vCPUs (Intel Xeon), summing to 88 s.", "BoltzTraP2, band interpolation and Boltzmann transport (8 atoms, 6 bands, 319 irreducible k-points): 11 s on 4 vCPUs (AMD EPYC).", "Together these used 27 vCPU-minutes."]}}